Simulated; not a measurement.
{"formula": "Ti5Au6Zn", "space_group": "Immm", "property": "a calculation that gave no result", "of": {"calculation": "magnetocrystalline anisotropy", "settings": {"functional": "r2SCAN", "self-consistent": false}}, "method": {"name": "magnetocrystalline anisotropy, for the crystal as relaxed in r²SCAN", "program": "dft"}, "notes": ["The remaining notes are on the crystal's structure and ground state.", "r²SCAN can give a metal moments that are too large, or that the real one lacks, and can choose the wrong order."], "caution": "The crystal's structure or ground state is in some doubt; see the notes after the results.", "structure": {"cell": {"a": 4.44, "b": 6.984, "c": 13.024}, "sites": [["Ti", "2a", 0, 0, 0], ["Ti", "4i", 0, 0, 0.3141], ["Ti", "4j", 0.5, 0, 0.1549], ["Au", "4h", 0, 0.2222, 0.5], ["Au", "8l", 0, 0.2718, 0.1626], ["Zn", "2d", 0.5, 0, 0.5]], "relaxed_in": "r²SCAN", "starting_structure": "a calculated one from the Alexandria database"}, "ground_state": {"method": "r²SCAN", "program": "dft", "energy_above_hull_meV_per_atom": 63, "magnetic_order": "ferromagnetic", "kind_of_order_is_decided_in_this_method": false}, "notes_on_the_results": {"notes": ["The anisotropy is not settled, since the spins' response to spin–orbit coupling could not be solved.", "The remaining notes are on the crystal's structure and ground state.", "The magnetic order is undecided, since the lowest states are too close to rank with confidence."]}, "run_times": {"this_calculation": ["r²SCAN single point with force-theorem magnetic anisotropy, stopped by an error (12 atoms, 243 k-points, spin-polarised): 75 s on 16 vCPUs (Intel Xeon)."]}}